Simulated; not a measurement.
{"formula": "Rb2In2Sb2O", "space_group": "C2/m", "property": "relaxed structure and formation energy", "method": {"name": "r²SCAN+rVV10", "program": "dft"}, "notes": ["A learned potential took the relaxation's first steps, and DFT finished it. No distortion of lower symmetry was looked for, except any that an order of spins or orbitals brings, so the crystal may be unstable against one.", "The values with spin–orbit coupling rest on a further run, with no atom moved. All the others leave it out.", "The hull is built from a list of measured and predicted phases of these elements, in the same method. Most of those were relaxed by a learned potential and then loosely by DFT, which in a few left the potential's cell as it was.", "The formation energy is relative to bcc Rb, fcc In, rhombohedral Sb and O₂ molecules.", "Our list of phases has no other structure of this formula, so none was compared.", "The gap of an oxide of Zn, Cd, In or tetravalent Sn in r²SCAN+rVV10 is often half the real one.", "With spin–orbit coupling a gap in r²SCAN+rVV10 is usually too narrow, so it needn't be nearer the real one than the gap without."], "values": {"formation_energy_eV_per_atom": -0.847, "energy_above_hull_meV_per_atom": 26, "cohesive_energy_eV_per_atom": 3.05, "band_gap_eV": 0.89, "gap_is_direct": false, "least_direct_gap_eV": 0.97, "density_g_per_cm3": 5.12, "volume_Å3_per_atom": 30.56, "magnetic_order": "none", "formation_energy_with_spin_orbit_eV_per_atom": -0.848, "band_gap_with_spin_orbit_eV": 0.73, "least_direct_gap_with_spin_orbit_eV": 0.9, "dimensions_of_bonding": 3, "is_polar": false, "nearest_neighbours_Å": {"In–O": 2.09, "In–Sb": 2.86, "Rb–O": 3.1}, "neighbours": {"Rb": "2 O at 3.10 Å (94° apart), 5 Sb (1 at 3.61, 2 at 3.82 and 2 at 3.85 Å) and 4 In (2 at 3.65 and 2 at 3.82 Å) [1 more Sb at 4.60 Å]", "In": "1 O at 2.09 Å and 3 Sb (2 at 2.86 and 1 at 2.94 Å) [InOSb₃ tetrahedron, angles 103 to 116°]", "Sb": "3 In (2 at 2.86 and 1 at 2.94 Å) and 5 Rb (1 at 3.61, 2 at 3.82 and 2 at 3.85 Å) [1 more Rb at 4.60 Å]", "O": "2 In at 2.09 Å (180° apart) and 4 Rb at 3.10 Å [OIn₂Rb₄ octahedron, angles 86 to 94°]"}, "shortest_distances_of_other_pairs_Å": {"In–In": 3.62}, "lowest_mixture_of_other_formulas": [{"formula": "Rb2In2Sb3", "space_group": "P2_1/c", "share_of_atoms": 0.5, "formation_energy_eV_per_atom": -0.493, "structure_is_from": "the Materials Project"}, {"formula": "RbInO2", "space_group": "R-3m", "share_of_atoms": 0.286, "formation_energy_eV_per_atom": -1.812, "structure_is_by_analogy": true}, {"formula": "RbInSb", "space_group": "C2/m", "share_of_atoms": 0.214, "formation_energy_eV_per_atom": -0.509, "structure_is_from": "OQMD"}], "energy_above_that_mixture_meV_per_atom": 26}, "structure": {"cell": {"a": 13.444, "b": 4.54, "c": 8.191, "beta": 121.15}, "sites": [["Rb", "4i", 0.4557, 0, 0.7126], ["In", "4i", 0.1727, 0, 0.0678], ["Sb", "4i", 0.1909, 0, 0.7254], ["O", "2a", 0, 0, 0]], "relaxed_in": "r²SCAN+rVV10", "before_relaxation": {"source": "a calculated one from the Alexandria database", "space_group": "C2/m", "cell": {"a": 13.674, "b": 4.609, "c": 8.542, "beta": 121.31}, "sites": [["Rb", "4i", 0.4517, 0, 0.7109], ["In", "4i", 0.1725, 0, 0.0649], ["Sb", "4i", 0.1906, 0, 0.7321], ["O", "2a", 0, 0, 0]]}}, "notes_on_the_results": {"notes": ["No moments survive from a start with parallel spins.", "The band gap is indirect, from a point near k = (0.28, 0, 0.06) to a point near k = (1.16, 0, −0.23). The least direct gap lies at a point near k = (1.11, 0, −0.19). Here k is in the reciprocal axes of the conventional cell."], "on_the_method": {"known_error": "On compounds with a large volume per atom in our tests, it missed measured formation enthalpies by 0.06 eV per atom and volumes by 1.7% on average. Its competing phases and elements may have used any of our builds. Put on one zero, their energies agreed within 0.13 meV per atom in nine of ten, but about one magnetic run in fifty ended in another state."}}, "run_times": {"relaxation_and_ground_state": ["The learned potential PET-MAD, first guess at the structure, which DFT may not use (7 atoms): 14 s on 4 vCPUs (AMD EPYC).", "r²SCAN+rVV10 single point, 3 runs (7 atoms): from 7 s (45 k-points, spin-polarised) to 12 s (192 k-points) on 4 vCPUs (AMD EPYC), summing to 26 s.", "r²SCAN+rVV10 relaxation (7 atoms, 108 k-points, 6 steps): 11 s on 16 vCPUs (Intel Xeon).", "r²SCAN+rVV10 single point with band energies (7 atoms, 108 k-points, bands at 166 k-points): 13 s on 16 vCPUs (Intel Xeon).", "r²SCAN+rVV10 single point with band energies, 2 runs (7 atoms, 108 k-points): 6 s (bands at 11 k-points) and 24 s (bands at 33 k-points) on 4 vCPUs.", "r²SCAN+rVV10+SOC single point with band energies, 2 runs (7 atoms, 60 k-points): 16 s (with a search for the band edges over many further k-points) and 18 s (bands at 14 k-points) on 16 vCPUs (Intel Xeon).", "Together these used 20 vCPU-minutes."]}}